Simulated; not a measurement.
{"formula": "ScTi5Zn6", "space_group": "C2/m", "property": "magnetic ground state among collinear orders", "method": {"name": "r²SCAN", "program": "dft", "known_error": "On metals with no moment on V to Ni or in an f shell in our tests, it told rightly whether a magnet has a net moment or is an antiferromagnet in 4 of 7, gave moments to 7 of 18 that have no magnetic order, and made weak magnets' moments several times too large. Its competing phases and elements may have used any of our builds. Put on one zero, their energies agreed within 0.13 meV per atom in nine of ten, but about one magnetic run in fifty ended in another state."}, "notes": ["The moments are spins alone, and a site's is that within a sphere whose radius is about 0.4 of its atom's shortest bond.", "A label such as Ti1 counts that element's sites, in the structure's order.", "r²SCAN can give a metal moments that are too large, or that the real one lacks, and can choose the wrong order."], "caution": "Some of these results are doubtful; see the notes after them.", "values": {"magnetic_order": "antiferromagnetic", "kind_of_order_is_decided_in_this_method": true, "net_moment_μB_per_formula_unit": 0.0, "site_moments_μB": {"Sc": [0.15, -0.15], "Ti1": [0.84, -0.84], "Ti3": [0.69, -0.69], "Ti2": [0.82, -0.82]}, "list_of_orders": [{"order": "the ground state's order (spins opposed in half of the Ti2–Ti3 pairs at 3.22 Å and half of the Ti1–Ti3 pairs at 3.27 Å)", "energy_meV_per_magnetic_atom": -43}, {"order": "spins opposed in none of the Ti2–Ti3 pairs at 3.22 Å and all of the Ti1–Ti3 pairs at 3.27 Å", "energy_meV_per_magnetic_atom": -31}, {"order": "spins opposed in all of the Ti2–Ti3 pairs at 3.22 Å and none of the Ti1–Ti3 pairs at 3.27 Å (0.6 μB on Ti)", "energy_meV_per_magnetic_atom": -12.0}, {"order": "parallel spins (0.4 μB on Ti)", "energy_meV_per_magnetic_atom": 0}]}, "structure": {"cell": {"a": 14.316, "b": 6.024, "c": 4.633, "beta": 107.27}, "sites": [["Sc", "2a", 0, 0, 0], ["Ti", "2b", 0, 0.5, 0], ["Ti", "4i", 0.1675, 0, 0.6202], ["Ti", "4i", 0.331, 0, 0.3816], ["Zn", "4h", 0, 0.2599, 0.5], ["Zn", "8j", 0.1704, 0.2551, 0.1137]], "relaxed_in": "r²SCAN", "starting_structure": "a calculated one from the Alexandria database"}, "ground_state": {"method": "r²SCAN", "program": "dft", "energy_above_hull_meV_per_atom": 34}, "notes_on_the_results": {"notes": ["By their coarse meshes of k-points, the list's energies can be several meV off.", "The crystal's relaxation began in space group Immm with 12 atoms in the primitive cell, and didn't keep that symmetry.", "Spins are parallel out to 3.01 Å, and opposed in all of the Ti1–Ti3 pairs at 3.15 Å and in none at 3.39 Å.", "This is the lowest state found from 19 collinear starts. The list's distances and energies, per Ti, are from rougher runs with fewer k-points, on one structure from earlier in the search, far from the final one. With the two compared states relaxed and with the full k-points, this state lies 12.8 meV per Ti below the state that parallel spins led to. Some spins of a parallel start turned over by themselves, so there is no relaxed parallel state to compare with.", "The state that parallel spins led to gains 11.4 meV per Ti by a distortion that changes the crystal's symmetry, to which an opposed order led, and the comparison allows for that."]}}